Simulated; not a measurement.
{"material": "amorphous SiO₂/largely crystalline HfO₂ with an oxide layer of 50% Dy and 50% La", "family": "dipole layers between amorphous silica and largely crystalline hafnia", "design": {"dopant": "La", "codopant": "Dy", "share": 50}, "added_cations_1e14_per_cm2": {"Dy": 3.63, "La": 3.63}, "method": "Learned potentials made this structure. NEP89 quenched the two films, and PET-MAD relaxed them, and then, with every mass set to 25 u, melted the middle of the stack at 5000 K, held it at 3200 K for 4.5 ps, cooled it to 1400 K in 9 ps and then to 100 K, and relaxed it. r²SCAN in our DFT code at 500 eV (PAW, Γ point, dipole correction) then relaxed it for up to 12 steps, towards 0.12 eV/Å. Atoms tagged 0 stayed where the potentials put them, and those tagged 2 moved as one body. The undoped stacks' and crystalline oxides' values were calculated beforehand in our DFT code, with the same PAW files. A threshold shift is the vacuum step of a blank, which is the same stack with a layer of HfO₂, less this stack's. The learned potential is poor for open 4f shells, so it melted Y in place of Dy, and only the DFT relaxation tells the two apart. There Dy is trivalent, with its 4f electrons held in the core, so their levels are left out of the gap.", "check_against_measurements": "This method missed its check: for six elements, differences between mean shifts were 0.32 V off, where 0.25 was allowed and predicting no change gives 0.44. That supports a large change's direction, and not its size. The other quantities are unchecked. Measured with Dy alone, in other stacks: about −0.25 V from a 1 nm cap, of which an unknown share reached the interface (Van Elshocht et al., Journal of Vacuum Science and Technology B 27, 209, 2009).", "limits": "There is no silicon channel, gate metal or fixed charge, and the layer was put at the interface by hand. The potentials have no explicit long-range electrostatics. PET-MAD's energies favour large dipoles more than r²SCAN's do, so it probably exaggerates differences between layers. The slab's free faces can set its gap. The melt's height is fixed by an assumed volume for each oxide, which the added thickness mostly repeats.", "note": "This is one small glass. Its step scatters from glass to glass by 0.6 to 1.2 V, depending on the layer, so only the mean of many is a prediction. A state's shares are as our DFT code divides it among the atoms, and another division would give other shares.", "caution": "Some of these results are doubtful; see the notes after them.", "zero_of_the_shifts": "The blank only adds HfO₂ to HfO₂, which should shift nothing, yet its vacuum step lies 0.26 ± 0.05 V from that of the stack with no layer, for an unknown cause. So the zero of these shifts is unsure by about that much, and those from the blank were mostly more negative than the measured ones.", "threshold_shift_of_all_cells_V": {"mean": -0.479, "standard_error": 0.073, "cells": 128, "mean_from_the_stack_with_no_layer": -0.215}, "r2SCAN": {"vacuum_step_hafnia_less_silica_eV": -2.266, "slab_gap_eV": 3.932, "highest_filled_state_shares": {"Si": 0.03, "O": 0.95, "Hf": 0.0, "Dy": 0.01, "La": 0.0}, "lowest_empty_state_shares": {"Si": 0.0, "O": 0.41, "Hf": 0.58, "Dy": 0.0, "La": 0.01}, "threshold_shift_V": 0.893, "largest_force_left_eV_per_angstrom": 0.046, "dopants": {"Dy": {"effective_coordination_number": 5.08, "oxygen_bond_angstrom": 2.225, "share_of_its_oxygens_on_Si": 0.42, "share_of_its_oxygens_on_Hf": 0.53}, "La": {"effective_coordination_number": 5.52, "oxygen_bond_angstrom": 2.466, "share_of_its_oxygens_on_Si": 0.53, "share_of_its_oxygens_on_Hf": 0.41}}, "Si_O_Si_bridges": 42, "oxygens_on_one_Si": 12, "O_O_bonds": 0}, "structure_from_the_learned_potentials": {"cell_angstrom": [10.5, 10.5, 29.0], "elements": "Si Si Si O Si O Si O O O O Si Si Si Si O O Si O Si Si O O Si O Si O O Si O O Si O Si O Si Si O Si Si Si O O O O O O O O Si O O O O Si O O O O O O O O O O O O O O O O O O Hf Hf O O O O O O O O O Hf O O O O O O O O Hf O O O Hf O Hf O O Hf O Hf Hf Hf O O O Hf O O Hf Hf O O Hf O O Hf Hf O O O Hf Hf O O Hf Hf O Hf O O O O Hf Hf O O Hf O O O Dy La La O La Dy Dy O O O O O O O La O Dy O O", "tags": "10111100011101110101110110100110100001000111000001010100100100000101011121111211211122212221211122121122112222222211222211212111121121211212122111111111111111111111", "positions_angstrom": [[2.738, 6.427, 11.265], [4.583, 10.281, 5.999], [5.516, 5.88, 10.943], [3.24, 0.04, 12.323], [8.515, 8.751, 14.053], [8.258, 4.132, 9.973], [7.96, 3.932, 8.385], [3.571, 0.845, 5.242], [2.392, 4.998, 7.504], [1.79, 2.167, 11.85], [5.902, 6.762, 9.618], [7.88, 6.192, 12.939], [2.43, 1.911, 5.758], [3.052, 1.292, 11.328], [5.34, 2.761, 10.319], [2.967, 0.804, 9.782], [4.439, 0.126, 7.602], [1.282, 3.666, 12.084], [9.932, 1.533, 7.258], [9.101, 4.076, 11.348], [0.53, 8.716, 11.174], [4.27, 6.589, 11.755], [4.771, 2.489, 8.78], [3.593, 0.012, 13.93], [5.299, 4.382, 10.428], [3.667, 1.329, 8.404], [3.0, 6.402, 9.676], [2.744, 3.464, 5.33], [8.448, 7.494, 6.556], [0.216, 9.908, 12.161], [1.638, 7.545, 11.805], [3.612, 7.319, 6.286], [2.224, 5.022, 11.946], [7.721, 10.218, 5.818], [0.664, 5.128, 5.638], [2.115, 6.365, 8.335], [6.062, 6.389, 8.025], [10.028, 8.202, 14.252], [2.249, 4.91, 5.879], [8.604, 1.15, 8.111], [9.87, 1.815, 5.654], [4.241, 2.352, 11.452], [0.96, 8.882, 9.565], [9.676, 7.834, 10.657], [9.361, 3.34, 5.316], [0.924, 1.578, 5.189], [7.606, 2.42, 7.926], [9.434, 7.773, 7.834], [8.337, 8.736, 5.516], [10.324, 7.727, 9.145], [4.711, 6.505, 7.165], [6.615, 1.892, 10.684], [7.852, 10.403, 7.43], [6.701, 1.879, 16.591], [9.651, 4.77, 6.06], [9.295, 4.494, 7.633], [0.615, 6.334, 8.919], [6.132, 10.405, 5.473], [3.072, 6.178, 5.23], [8.686, 2.904, 12.37], [4.128, 8.732, 5.7], [7.008, 7.414, 7.25], [8.808, 6.131, 5.726], [6.715, 4.896, 8.014], [2.352, 7.602, 7.296], [5.144, 0.164, 14.194], [8.712, 0.802, 5.074], [2.692, 1.22, 14.651], [2.51, 1.845, 7.386], [9.005, 0.814, 9.619], [6.596, 5.728, 12.128], [0.161, 3.888, 10.956], [8.642, 1.722, 23.852], [3.024, 6.898, 19.804], [8.338, 10.423, 19.738], [4.327, 6.821, 18.2], [9.665, 10.45, 18.233], [8.611, 3.472, 21.898], [7.825, 7.824, 12.916], [10.217, 5.19, 16.364], [0.957, 8.708, 23.926], [4.444, 8.676, 20.202], [7.208, 5.105, 19.837], [1.95, 5.145, 19.948], [4.766, 5.21, 22.382], [8.645, 8.714, 23.862], [8.609, 10.461, 21.906], [2.481, 5.837, 15.297], [5.886, 3.463, 22.086], [3.396, 1.714, 23.864], [8.614, 6.972, 21.896], [1.942, 1.83, 19.928], [0.641, 6.966, 22.096], [3.15, 3.477, 19.747], [6.908, 10.291, 18.153], [9.765, 5.222, 20.154], [3.397, 8.705, 23.852], [7.355, 6.963, 23.478], [9.52, 3.378, 18.198], [10.021, 5.218, 22.383], [4.653, 3.478, 18.206], [6.911, 7.078, 18.218], [7.35, 3.468, 23.478], [3.362, 6.944, 21.904], [8.317, 7.055, 19.832], [3.041, 0.046, 19.795], [10.022, 8.713, 22.395], [3.356, 10.467, 21.907], [3.357, 3.454, 21.898], [3.395, 5.201, 23.858], [10.022, 1.716, 22.39], [0.955, 1.716, 23.92], [0.952, 5.216, 23.916], [7.353, 10.465, 23.486], [5.633, 8.718, 18.529], [5.122, 8.722, 16.569], [0.634, 3.466, 22.1], [2.106, 10.461, 23.495], [6.206, 8.711, 23.91], [0.635, 10.463, 22.112], [8.456, 3.477, 19.875], [5.74, 5.288, 18.457], [6.2, 5.214, 23.907], [9.593, 7.057, 18.237], [8.642, 5.222, 23.849], [0.447, 5.242, 18.374], [5.714, 1.629, 18.371], [4.49, 1.76, 20.235], [8.123, 5.648, 14.449], [2.105, 6.957, 23.489], [0.541, 8.782, 18.417], [1.037, 8.707, 16.464], [4.765, 1.715, 22.388], [9.714, 8.723, 20.215], [6.203, 1.72, 23.911], [7.092, 4.733, 17.021], [7.189, 8.729, 20.081], [4.773, 8.709, 22.385], [0.453, 1.684, 18.405], [5.881, 10.464, 22.101], [9.736, 1.704, 20.218], [2.106, 3.462, 23.487], [5.887, 6.96, 22.087], [4.504, 5.204, 20.224], [4.402, 0.086, 18.31], [8.278, 6.581, 16.457], [2.115, 3.279, 15.613], [0.695, 10.283, 14.776], [1.708, 3.522, 18.002], [8.558, 3.274, 15.942], [3.069, 7.73, 16.254], [6.498, 10.262, 15.718], [7.225, 1.869, 19.668], [0.842, 3.794, 13.661], [8.336, 10.353, 13.836], [2.862, 9.159, 14.514], [1.966, 8.707, 19.906], [0.267, 1.883, 16.276], [9.151, 5.537, 12.135], [0.656, 6.179, 14.052], [1.68, 6.886, 18.16], [8.285, 0.944, 11.582], [1.678, 0.058, 18.234], [7.807, 8.49, 15.509]]}, "structure_after_r2SCAN": {"cell_angstrom": [10.5, 10.5, 29.0], "elements": "Si Si Si O Si O Si O O O O Si Si Si Si O O Si O Si Si O O Si O Si O O Si O O Si O Si O Si Si O Si Si Si O O O O O O O O Si O O O O Si O O O O O O O O O O O O O O O O O O Hf Hf O O O O O O O O O Hf O O O O O O O O Hf O O O Hf O Hf O O Hf O Hf Hf Hf O O O Hf O O Hf Hf O O Hf O O Hf Hf O O O Hf Hf O O Hf Hf O Hf O O O O Hf Hf O O Hf O O O Dy La La O La Dy Dy O O O O O O O La O Dy O O", "tags": "10111100011101110101110110100110100001000111000001010100100100000101011121111211211122212221211122121122112222222211222211212111121121211212122111111111111111111111", "positions_angstrom": [[2.779, 6.424, 11.216], [4.583, 10.281, 5.999], [5.514, 5.908, 10.915], [3.249, 0.034, 12.175], [8.532, 8.787, 13.878], [8.218, 4.105, 9.975], [7.96, 3.932, 8.385], [3.571, 0.845, 5.242], [2.392, 4.998, 7.504], [1.705, 2.138, 11.838], [5.921, 6.794, 9.612], [7.928, 6.223, 12.79], [2.43, 1.911, 5.758], [2.983, 1.32, 11.264], [5.262, 2.821, 10.315], [2.908, 0.82, 9.737], [4.439, 0.126, 7.602], [1.262, 3.674, 11.996], [9.932, 1.533, 7.258], [9.119, 4.082, 11.3], [0.613, 8.739, 11.111], [4.286, 6.604, 11.761], [4.771, 2.489, 8.78], [3.736, 0.049, 13.737], [5.224, 4.433, 10.388], [3.667, 1.329, 8.404], [3.049, 6.415, 9.639], [2.744, 3.464, 5.33], [8.448, 7.494, 6.556], [0.372, 9.915, 12.131], [1.69, 7.548, 11.746], [3.612, 7.319, 6.286], [2.237, 5.004, 11.84], [7.721, 10.218, 5.818], [0.664, 5.128, 5.638], [2.115, 6.365, 8.335], [6.062, 6.389, 8.025], [10.015, 8.228, 14.164], [2.249, 4.91, 5.879], [8.604, 1.15, 8.111], [9.87, 1.815, 5.654], [4.118, 2.44, 11.409], [1.007, 8.899, 9.503], [9.73, 7.893, 10.643], [9.361, 3.34, 5.316], [0.924, 1.578, 5.189], [7.606, 2.42, 7.926], [9.434, 7.773, 7.834], [8.337, 8.736, 5.516], [10.349, 7.751, 9.123], [4.711, 6.505, 7.165], [6.529, 1.978, 10.75], [7.852, 10.403, 7.43], [6.793, 2.039, 16.236], [9.651, 4.77, 6.06], [9.295, 4.494, 7.633], [0.627, 6.342, 8.943], [6.132, 10.405, 5.473], [3.072, 6.178, 5.23], [8.711, 2.956, 12.389], [4.128, 8.732, 5.7], [7.008, 7.414, 7.25], [8.808, 6.131, 5.726], [6.715, 4.896, 8.014], [2.352, 7.602, 7.296], [5.307, 0.197, 13.834], [8.712, 0.802, 5.074], [2.913, 1.282, 14.491], [2.51, 1.845, 7.386], [8.969, 0.83, 9.634], [6.614, 5.698, 12.073], [0.155, 3.864, 10.854], [8.752, 1.898, 23.532], [3.152, 7.053, 19.493], [8.456, 10.61, 19.415], [4.456, 6.974, 17.902], [9.781, 10.602, 17.914], [8.722, 3.649, 21.577], [7.852, 7.85, 12.743], [10.342, 5.356, 16.091], [1.067, 8.884, 23.605], [4.568, 8.855, 19.887], [7.33, 5.289, 19.579], [2.075, 5.294, 19.649], [4.876, 5.386, 22.061], [8.755, 8.891, 23.541], [8.719, 10.638, 21.585], [2.625, 5.863, 15.086], [5.996, 3.64, 21.765], [3.506, 1.891, 23.543], [8.725, 7.148, 21.576], [2.059, 1.994, 19.617], [0.752, 7.143, 21.776], [3.276, 3.63, 19.426], [7.026, 10.47, 17.844], [9.894, 5.391, 19.855], [3.508, 8.882, 23.532], [7.466, 7.14, 23.158], [9.696, 3.559, 17.91], [10.132, 5.395, 22.063], [4.782, 3.651, 17.887], [7.029, 7.243, 17.937], [7.46, 3.644, 23.158], [3.473, 7.12, 21.583], [8.434, 7.238, 19.532], [3.165, 0.222, 19.466], [10.132, 8.89, 22.074], [3.466, 10.643, 21.587], [3.467, 3.631, 21.578], [3.506, 5.378, 23.538], [10.132, 1.892, 22.07], [1.065, 1.892, 23.6], [1.062, 5.392, 23.595], [7.463, 10.642, 23.166], [5.756, 8.896, 18.221], [5.202, 8.899, 16.3], [0.744, 3.642, 21.779], [2.217, 10.638, 23.175], [6.316, 8.888, 23.589], [0.745, 10.639, 21.792], [8.581, 3.666, 19.549], [5.881, 5.453, 18.179], [6.311, 5.391, 23.587], [9.733, 7.207, 17.963], [8.752, 5.399, 23.528], [0.581, 5.385, 18.086], [5.843, 1.816, 18.029], [4.611, 1.937, 19.922], [8.192, 5.66, 14.284], [2.215, 7.134, 23.168], [0.674, 8.936, 18.121], [1.167, 8.789, 16.18], [4.875, 1.892, 22.067], [9.838, 8.902, 19.907], [6.313, 1.897, 23.59], [7.266, 4.851, 16.825], [7.317, 8.916, 19.777], [4.884, 8.886, 22.065], [0.565, 1.841, 18.095], [5.991, 10.641, 21.781], [9.846, 1.869, 19.904], [2.216, 3.638, 23.166], [5.998, 7.136, 21.767], [4.625, 5.37, 19.921], [4.522, 0.29, 17.985], [8.415, 6.701, 16.223], [2.323, 3.382, 15.368], [0.824, 10.369, 14.518], [1.86, 3.669, 17.699], [8.712, 3.414, 15.533], [3.215, 7.793, 15.999], [6.597, 10.41, 15.437], [7.353, 2.069, 19.314], [0.811, 3.856, 13.562], [8.375, 10.39, 13.659], [3.011, 9.21, 14.325], [2.1, 8.872, 19.593], [0.365, 2.01, 15.981], [9.199, 5.583, 11.989], [0.74, 6.262, 13.919], [1.815, 7.034, 17.879], [8.181, 1.012, 11.556], [1.798, 0.216, 17.919], [7.76, 8.543, 15.292]]}, "notes_on_the_results": {"known_limit": "Where our DFT code holds a lanthanide's 4f shell in the core, it uses pslibrary's PAW files with an added f projector. That projector was set by agreement with VASP, so a repeat in VASP isn't wholly independent. "}, "run_times": ["melt and quench of 2 cells with the learned potential PET-MAD, 64 runs (164 atoms): 2,774 to 5,912 s each on 4 vCPUs (AMD EPYC, Intel Xeon).", "r²SCAN relaxation in our DFT code, 128 runs (164 atoms): 111 to 2,070 s each on 16 vCPUs (AMD EPYC, Intel Xeon).", "HSE06 single point in our DFT code, 4 runs (164 atoms): 469 to 1,177 s each on 16 vCPUs (AMD EPYC, Intel Xeon)."]}